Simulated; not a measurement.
{"formula": "TaV2", "space_group": "Fd-3m", "property": "vacancy", "of": {"defect": "V vacancy", "charge": 0}, "method": {"name": "r²SCAN supercell, relaxed in a fixed cell", "program": "dft", "known_error": "In 25 pure metals the vacancy's energy was 0.3 eV from the measured one on average and up to 1.1 eV off; no alloy or metallic compound was checked, and of magnetic compounds only two oxides, whose O vacancies were 0.3 and 0.9 eV too high."}, "notes": ["It is in a supercell of 48 atoms that repeats every 10.0 Å.", "In the compound the chemical potential of V is at most its element's, and wherever it is lower, the vacancy costs less by as much.", "The values leave out spin–orbit coupling.", "The remaining notes are on the crystal's structure and ground state.", "A real form can lie above another if it is made at high pressure or temperature. DFT can also misrank two forms, as r²SCAN puts rutile above anatase, and hcp Co above bcc."], "values": {"formation_energy_with_its_atom_put_in_its_element_eV": 2.64, "the_same_with_no_atom_moved_eV": 3.11, "element_as": "bcc V (space group Im-3m)", "change_of_net_moment_muB": 0.0}, "structure": {"origin_choice": 2, "cell": {"a": 7.099}, "sites": [["Ta", "8a", 0.125, 0.125, 0.125], ["V", "16d", 0.5, 0.5, 0.5]], "relaxed_in": "r²SCAN", "starting_structure": "a measured one from the Crystallography Open Database"}, "ground_state": {"method": "r²SCAN", "program": "dft", "energy_above_hull_meV_per_atom": 15, "magnetic_order": "none"}, "notes_on_the_results": {"notes": ["Relaxing moves the nearest atoms: 6 V by 0.17 Å inwards on average; 6 Ta by 0.08 Å outwards on average.", "A learned potential (PET-OMat) gave DFT its first guess, and found no other low minimum by pushing the atoms around this vacancy.", "The remaining notes are on the crystal's structure and ground state.", "The crystal lies 15 meV per atom above another structure of this formula, one built by analogy in space group P6_3/mmc."]}, "run_times": {"this_property": ["The learned potential PET-OMat, relaxations of a supercell with a vacancy (47 atoms, 1 defect position): 20 s on 16 vCPUs (Intel Xeon).", "r²SCAN relaxation in a fixed cell, 2 runs (3×3×3 k-mesh, 5 steps): 21 s (47 atoms) and 25 s (48 atoms) on 16 vCPUs (AMD EPYC).", "r²SCAN single point, 3 runs (47 atoms): from 23 s (3×3×3 k-mesh, spin-polarised) to 41 s (6×6×6 k-mesh) on 16 vCPUs (AMD EPYC), summing to 97 s.", "r²SCAN single point, 3 runs: from 5 s (6 atoms, 6×6×6 k-mesh) to 32 s (47 atoms, 3×3×3 k-mesh) on 4 vCPUs (AMD EPYC), summing to 45 s.", "Together these used 46 vCPU-minutes.", "Its runs, timed or not, include those on the perfect crystal, but not any shared ones behind its element's energy."]}}